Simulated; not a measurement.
{"formula": "PbNiIn2O6", "space_group": "R3", "property": "relaxed structure and formation energy", "method": {"name": "r²SCAN+U (U = 2.4 eV on Ni)", "program": "dft", "known_error": "On oxides and halides with a U in our tests, it missed measured formation enthalpies by 0.03 eV per atom and volumes by 1% on average. Its competing phases and elements may have used any of our builds. Put on one zero, their energies agreed within 0.13 meV per atom in nine of ten, but about one magnetic run in fifty ended in another state."}, "notes": ["A learned potential took the relaxation's first steps, and DFT finished it. No distortion of lower symmetry was looked for, except any that an order of spins or orbitals brings, so the crystal may be unstable against one.", "The values with spin–orbit coupling rest on a further run, with no atom moved and the spins started along c. All the others leave it out. In our tests on four compounds of Pb, formation energies lay 0.12 eV per atom below measured enthalpies on average without the coupling, and 0.03 below with it.", "The hull is built from a list of measured and predicted phases of these elements, in the same method. Most of those were relaxed by a learned potential and then loosely by DFT, which in a few left the potential's cell as it was.", "The energies of the metals with a U, and of O₂, F₂ and Cl₂, each have a shift that is fitted to measured formation enthalpies.", "A label such as In1 counts that element's sites, in the structure's order.", "The formation energy is relative to fcc Pb, Ni's fitted energy, tetragonal In and O₂'s fitted energy.", "Our list of phases has no other structure of this formula, so none was compared.", "Its gap is called direct or indirect in the zone of the magnetic cell, which is twice as large as the crystal's primitive cell and folds its bands.", "In our tests on oxides of divalent Mn or Ni, the gap in r²SCAN with a U was mostly too narrow, by up to 1.8 eV.", "r²SCAN+U can choose the wrong magnetic order, or give one to a crystal that really has none."], "values": {"formation_energy_eV_per_atom": -1.503, "energy_above_hull_meV_per_atom": 41, "band_gap_eV": 0.82, "gap_is_direct": true, "least_direct_gap_eV": 0.82, "density_g_per_cm3": 7.91, "volume_Å3_per_atom": 12.41, "magnetic_order": "antiferromagnetic", "kind_of_order_is_decided_in_this_method": true, "net_moment_μB_per_formula_unit": 0.0, "formation_energy_with_spin_orbit_eV_per_atom": -1.478, "band_gap_with_spin_orbit_eV": 0.83, "dimensions_of_bonding": 3, "is_polar": true, "nearest_neighbours_Å": {"Ni–O": 2.08, "In–O": 2.12, "Pb–O": 2.14}, "neighbours": {"Pb": "6 O (3 at 2.14 and 3 at 2.26 Å) [PbO₆ octahedron, angles 78 to 104°]", "Ni": "6 O (3 at 2.08 and 3 at 2.14 Å) [NiO₆ octahedron, angles 80 to 102°]", "In1": "6 O (3 at 2.12 and 3 at 2.27 Å) [InO₆ octahedron, angles 74 to 106°]", "In2": "6 O (3 at 2.13 and 3 at 2.24 Å) [InO₆ octahedron, angles 79 to 105°]", "O1": "1 Ni at 2.08 Å, 2 In at 2.12 and 2.24 Å and 1 Pb at 2.26 Å", "O2": "2 In at 2.13 and 2.27 Å, 1 Pb at 2.14 Å and 1 Ni at 2.14 Å"}, "shortest_distances_of_other_pairs_Å": {"Pb–In": 3.06, "Ni–In": 3.07, "In–In": 3.92, "Pb–Ni": 3.92}, "lowest_mixture_of_other_formulas": [{"formula": "In2O3", "space_group": "Ia-3", "share_of_atoms": 0.5, "formation_energy_eV_per_atom": -1.94, "structure_is_from": "the Materials Project"}, {"formula": "PbNiO3", "space_group": "R3c", "share_of_atoms": 0.5, "formation_energy_eV_per_atom": -1.15, "structure_is_from": "the Materials Project"}], "energy_above_that_mixture_meV_per_atom": 41}, "structure": {"cell": {"a": 5.456, "c": 14.444}, "sites": [["Pb", "3a", 0, 0, 0], ["Ni", "3a", 0, 0, 0.495], ["In", "3a", 0, 0, 0.2824], ["In", "3a", 0, 0, 0.7879], ["O", "9b", 0.0374, 0.6796, 0.5594], ["O", "9b", 0.0433, 0.3757, 0.0618]], "relaxed_in": "r²SCAN+U (U = 2.4 eV on Ni)", "before_relaxation": {"source": "a calculated one from the Alexandria database", "space_group": "R3", "cell": {"a": 5.523, "c": 14.641}, "sites": [["Pb", "3a", 0, 0, 0], ["Ni", "3a", 0, 0, 0.4955], ["In", "3a", 0, 0, 0.2826], ["In", "3a", 0, 0, 0.7881], ["O", "9b", 0.0372, 0.6799, 0.5596], ["O", "9b", 0.0441, 0.3763, 0.0624]]}}, "notes_on_the_results": {"notes": ["Through its 6 O, Pb shares a face with 1 In, edges with 3 In, and corners with 6 Ni and 3 In. Through its 6 O, Ni shares a face with 1 In, edges with 3 In, and corners with 6 Pb and 3 In. Through its 6 O, In1 shares a face with 1 Ni, edges with 3 Pb, and corners with 3 Ni and 6 In (In–O–In 128 to 131°). Through its 6 O, In2 shares a face with 1 Pb, edges with 3 Ni, and corners with 3 Pb and 6 In (In–O–In 128 to 131°).", "The relaxed crystal is itself among the listed phases, one from Alexandria.", "Occupations of the d shells' natural orbitals, out of 1 for each spin, with U = 2.4 eV on Ni: Ni, majority 1.00 × 3, 0.99 × 2 and minority 0.99 × 3, 0.13 × 2."]}, "run_times": {"relaxation_and_ground_state": ["The learned potential PET-OMat, first guess at the structure, which DFT may not use (10 atoms): 9 s on 4 vCPUs (AMD EPYC).", "r²SCAN+U single point, 5 runs: from 11 s (10 atoms, 98 k-points, light settings) to 28 s (20 atoms, 49 k-points, spin-polarised, light settings) on 4 vCPUs (Intel Xeon), summing to 98 s.", "r²SCAN+U single point, 6 runs (spin-polarised): from 7 s (10 atoms, 7×7×7 k-mesh) to 30 s (10 atoms, 392 k-points) on 16 vCPUs, summing to 2.1 min.", "r²SCAN+U relaxation (10 atoms, 162 k-points, spin-polarised, 5 steps): 29 s on 16 vCPUs (Intel Xeon).", "r²SCAN+U single point with band energies, 3 runs (20 atoms, spin-polarised): from 17 s (49 k-points, bands at 8 k-points) to 53 s (196 k-points, bands at 98 k-points) on 16 vCPUs, summing to 91 s.", "r²SCAN+U+SOC single point with band energies (20 atoms, 49 k-points, bands at 8 k-points): 37 s on 16 vCPUs (Intel Xeon).", "Together these used 82 vCPU-minutes."]}}